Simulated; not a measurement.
{"series": "Loss of iPr-amd from MCl3(iPr-amd) as a radical, in the gas", "what_changes": "the central atom, M", "about": "These values are gathered from the members' own records, and the series may have further members that aren't given here. A pair of members is compared in the methods that have both. The methods disagree on it if two put it in opposite orders, each by more than any stated margin, and it's otherwise too close to tell if one is within that margin. Signs are counted likewise. A percentage is null where the mean size is within the margin. Agreement between methods doesn't show that they're right.", "quantities": [{"quantity": "the reaction's enthalpy at 298 K, in kJ/mol", "methods_and_checks": [{"for": ["TiCl3(iPr-amd)", "ZrCl3(iPr-amd)"], "about": "Single points, in Gaussian bases, on PBE0-D3(BJ) structures, with shared vibrational and spin–orbit terms. CCSD(T) is in a triple-zeta basis, with MP2's correction to quadruple zeta. A member may never have been made. The check that follows covers only the members that are marked as within it. On 30 measured transition metals' bond enthalpies (nearly all to F, Cl or methyl, and none of them to Zr or Hf), ωB97M-V is off by a mean of 18 kJ/mol (4.8%), and passes the marks that were set beforehand."}, {"for": ["SiCl3(iPr-amd)", "GeCl3(iPr-amd)", "SnCl3(iPr-amd)"], "about": "Single points, in Gaussian bases, on PBE0-D3(BJ) structures, with shared vibrational and spin–orbit terms. CCSD(T) is in a triple-zeta basis, with MP2's correction to quadruple zeta. A member may never have been made. The check that follows covers only the members that are marked as within it. On 36 measured main-group bond enthalpies (nearly all to H, halogens or alkyls, and none of them to Ga or In), ωB97M-V is off by a mean of 10 kJ/mol (3.1%), and passes the marks that were set beforehand."}], "members": [{"member": "TiCl3(iPr-amd)", "note": "ωB97M-V's reaction energy is 41 kJ/mol below CCSD(T)'s 378 (both electronic), so the main value is unsure.", "ωB97M-V": 325.6, "PBE0-D3(BJ)": 336.6, "r²SCAN-D4": 349.1, "ωB97M(2)": 359.7, "CCSD(T)": 366.6}, {"member": "ZrCl3(iPr-amd)", "ωB97M-V": 464.7, "PBE0-D3(BJ)": 454.9, "r²SCAN-D4": 442.1, "ωB97M(2)": 472.8, "CCSD(T)": 473.2}, {"member": "SiCl3(iPr-amd)", "ωB97M-V": 424.1, "PBE0-D3(BJ)": 401.5, "r²SCAN-D4": 378.0, "ωB97M(2)": 425.8, "CCSD(T)": 418.6}, {"member": "GeCl3(iPr-amd)", "ωB97M-V": 319.6, "PBE0-D3(BJ)": 310.2, "r²SCAN-D4": 291.6, "ωB97M(2)": 335.5, "CCSD(T)": 332.2}, {"member": "SnCl3(iPr-amd)", "ωB97M-V": 328.8, "PBE0-D3(BJ)": 315.7, "r²SCAN-D4": 301.2, "ωB97M(2)": 342.9, "CCSD(T)": 337.8}], "agreement": {"margin": 4.0, "all methods": {"on_each_member's_sign": {"agree": 5, "disagree": 0}, "on_each_pair's_order": {"agree": 9, "disagree": 0, "too_close_to_tell": 1}}, "PBE0-D3(BJ) against ωB97M-V": {"on_each_member's_sign": {"agree": 5, "disagree": 0}, "on_each_pair's_order": {"agree": 9, "disagree": 0, "too_close_to_tell": 1}, "mean_difference": -8.78, "mean_absolute_difference_as_percent_of_the_mean_size": 3.5, "mean_absolute_difference_in_changes_between_members_as_percent_of_their_mean_size": 18.2}, "r²SCAN-D4 against ωB97M-V": {"on_each_member's_sign": {"agree": 5, "disagree": 0}, "on_each_pair's_order": {"agree": 9, "disagree": 0, "too_close_to_tell": 1}, "mean_difference": -20.2, "mean_absolute_difference_as_percent_of_the_mean_size": 7.9, "mean_absolute_difference_in_changes_between_members_as_percent_of_their_mean_size": 37.2}, "ωB97M(2) against ωB97M-V": {"on_each_member's_sign": {"agree": 5, "disagree": 0}, "on_each_pair's_order": {"agree": 9, "disagree": 0, "too_close_to_tell": 1}, "mean_difference": 14.8, "mean_absolute_difference_as_percent_of_the_mean_size": 4.0, "mean_absolute_difference_in_changes_between_members_as_percent_of_their_mean_size": 18.7}, "CCSD(T) against ωB97M-V": {"on_each_member's_sign": {"agree": 5, "disagree": 0}, "on_each_pair's_order": {"agree": 9, "disagree": 0, "too_close_to_tell": 1}, "mean_difference": 13.1, "mean_absolute_difference_as_percent_of_the_mean_size": 4.1, "mean_absolute_difference_in_changes_between_members_as_percent_of_their_mean_size": 25.0}}}]}